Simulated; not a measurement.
{"formula": "TiNi6Zn5", "space_group": "P2/m", "property": "orbital make-up of the electronic states", "method": {"name": "r²SCAN, with Löwdin's projections of the states", "program": "our DFT code", "known_error": "In our tests on 61 crystals, our DFT code and VASP agreed within 0.05 eV on a centre and 1 point on a share nine times in ten, but another choice of orbitals often changes a share by 10 to 60% of itself, and typically moves a centre by 0.1 eV, or by 0.3 for an early metal's d and 0.7 for a metal's p."}, "notes": ["Our DFT code projects the states on free atoms' orbitals, made orthogonal by Löwdin's method, and our own script averages over energy, so counts and shares are approximate.", "A shell's centre is the mean energy of the middle 80% of its filled states, over all its element's atoms, and its marks are the means around their 10% and 90% points. Its count includes its share of the bonds, so a formally empty shell has one too.", "In our tests against measurement (in arXiv:1505.05245 and arXiv:2007.11150), r²SCAN put the d states of Zn and Cd 1.6 to 3.2 eV too high.", "Energies are from the Fermi level, and states are counted down to −12 eV, or −17 for Ti 3d and Zn 3d. A shell may have gaps between its marks, so its centre is a mean and needn't be a level. Weight in a distant band can pull a mark far out, and the centre too.", "Densities of states are of both spins, and are converged to about 5%, except beside narrow peaks and in dips. Those at the Fermi level are averaged over about 0.1 eV, so beside a steep edge they take in its tail.", "The rest of the states lies in shells that aren't named, such as most elements' outer s, or in no orbital, as between the atoms. Most metals' empty p shells aren't projected on, so their neighbours' counts and shares take in part of that weight."], "structure": {"cell": {"a": 4.237, "b": 5.377, "c": 6.281, "beta": 97.91}, "sites": [["Ti", "1a", 0, 0, 0], ["Ni", "2j", 0.5, 0.2521, 0], ["Ni", "4o", 0.1531, 0.2522, 0.3334], ["Zn", "1b", 0, 0.5, 0], ["Zn", "2m", 0.3492, 0, 0.6655], ["Zn", "2n", 0.3448, 0.5, 0.6693]], "relaxed_in": "r²SCAN", "starting_structure": "a calculated one from the Alexandria database"}, "values": {"filled_shells": {"Ti 3d": {"electrons_per_atom": 3.1, "centre_eV": -2.56, "lower_mark_eV": -5.3, "upper_mark_eV": -0.5}, "Ni 3d": {"electrons_per_atom": 9.0, "centre_eV": -2.03, "lower_mark_eV": -3.5, "upper_mark_eV": -1.1}, "Zn 3d": {"electrons_per_atom": 10.0, "centre_eV": -7.49, "lower_mark_eV": -7.9, "upper_mark_eV": -6.9}}, "states_at_the_fermi_level_per_eV_per_atom": 0.37, "mean_states_per_eV_per_atom_in_ranges_from_the_fermi_level": {"−1.5 to 0 eV": 1.09, "−0.3 to 0 eV": 0.36, "0 to 0.3 eV": 0.42, "0 to 1.5 eV": 0.48}, "shares_at_the_fermi_level_percent": {"Ni 3d": 47, "Ti 3d": 19, "Zn 3d": 1, "the rest": 32}, "states_at_the_fermi_level_per_eV_per_atom_of_its_element": {"Ti 3d": 0.87, "Ni 3d": 0.35, "Zn 3d": 0.009}}, "ground_state": {"method": "r²SCAN", "program": "our DFT code", "energy_above_hull_meV_per_atom": 10, "magnetic_order": "none"}, "notes_on_the_results": {"notes": ["Within 1.5 eV of the Fermi level the density of states, per eV and atom and averaged over about 0.1 eV, is highest (2.88) at −1.40 eV. It stays above half of that from −2.83 to −1.07 eV, which reaches beyond those 1.5 eV. Within 1.5 eV of the Fermi level it is lowest (0.35) at −0.15 eV."]}, "run_times": {"this_property": ["Our DFT code, r²SCAN single point with density of states (12 atoms, 378 k-points, 2,112-point k-mesh for the density of states): 47 s on 16 vCPUs (AMD EPYC)."]}}